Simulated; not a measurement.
{"formula": "BaTa2N4", "space_group": "Cc", "property": "electronic permittivity and Born charges", "method": {"name": "HSE06 perturbation theory, with the ions held, on the structure from r²SCAN", "program": "dft", "known_error": "In our tests of HSE06 on 19 crystals without moments, the electronic permittivity was typically 2% from the measured one, and at worst 35% too low."}, "notes": ["The indices and the reflectance, at normal incidence, hold well below the gap and above the vibrations, and the polarisability is by Clausius and Mossotti's relation. A single permittivity is a mean over directions, and the single index and the reflectance follow from the mean electronic permittivity. The principal indices are listed lowest first, and the birefringence is their spread.", "Tensors have x along a and y in the plane of a and b, and a Born tensor is that of the atom at its site's listed position, with a row for each direction of the field. An element's sites are numbered in the structure's order.", "The structure's stability wasn't tested in HSE06.", "The values leave out spin–orbit coupling.", "The remaining notes are on the crystal's structure and ground state.", "The gap in r²SCAN is typically 20 to 30% too narrow, by our tests."], "caution": "The crystal's structure or ground state is in some doubt; see the notes after the results.", "values": {"electronic_permittivity": 4.92, "refractive_index": 2.22, "principal_refractive_indices": [2.13, 2.251, 2.268], "birefringence": 0.139, "reflectance_below_the_gap": 0.143, "electronic_polarisability_Å3_per_formula_unit": 18.3, "electronic_permittivity_tensor": [[4.68, 0, 0.26], [0, 5.07, 0], [0.26, 0, 5.0]], "born_charges_e": [{"site": "Ba", "mean": 2.74, "tensor": [[2.89, -0.04, -0.29], [0.14, 2.39, 0.12], [-0.22, 0.27, 2.94]]}, {"site": "Ta1", "mean": 4.71, "tensor": [[3.92, -0.32, -0.59], [1.45, 5.15, 0.77], [-0.6, 0.44, 5.05]]}, {"site": "Ta2", "mean": 4.27, "tensor": [[4.13, -0.71, 1.83], [-0.53, 4.66, -0.28], [1.9, -1.04, 4.0]]}, {"site": "N1", "mean": -2.93, "tensor": [[-3.56, 1.02, -1.69], [0.46, -1.42, -0.18], [-1.44, 0.06, -3.82]]}, {"site": "N2", "mean": -3.23, "tensor": [[-3.22, -1.58, 1.87], [-1.94, -2.99, 1.95], [1.74, 1.81, -3.47]]}, {"site": "N3", "mean": -2.74, "tensor": [[-1.76, 1.5, 0.1], [1.48, -4.27, 0.01], [-0.37, 0.64, -2.19]]}, {"site": "N4", "mean": -2.81, "tensor": [[-2.41, 0.47, -1.22], [0.23, -3.51, 1.73], [-1.0, 1.21, -2.51]]}]}, "structure": {"cell": {"a": 8.543, "b": 13.991, "c": 6.14, "beta": 132.33}, "sites": [["Ba", "4a", 0, 0.1111, 0], ["Ta", "4a", 0.0827, 0.4337, 0.7185], ["Ta", "4a", 0.266, 0.2245, 0.7566], ["N", "4a", 0.0222, 0.2399, 0.3421], ["N", "4a", 0.1903, 0.4821, 0.5446], ["N", "4a", 0.2236, 0.3175, 0.9411], ["N", "4a", 0.2824, 0.0967, 0.9079]], "relaxed_in": "r²SCAN", "starting_structure": "a calculated one from the Alexandria database"}, "ground_state": {"method": "r²SCAN", "program": "dft", "energy_above_hull_meV_per_atom": 34, "magnetic_order": "none"}, "notes_on_the_results": {"notes": ["The remaining notes are on the crystal's structure and ground state.", "The crystal lies 34 meV per atom above another structure of this formula, one from the Materials Project in space group Pa-3."]}, "run_times": {"this_property": ["HSE06 single point (14 atoms, 12 k-points): 15 s on 16 vCPUs (Intel Xeon).", "HSE06 DFPT permittivity and Born charges with their ground state (14 atoms, 12 k-points, further k-points of its own for the field's response): 44 s on 16 vCPUs (AMD EPYC).", "Together these used 16 vCPU-minutes."]}}